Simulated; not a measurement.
{"formula": "Sr2In2O5", "space_group": "C2/m", "property": "elastic stiffness", "method": {"name": "r²SCAN, from the stresses under strains of about 1% with the atoms relaxed, at 0 K", "program": "dft", "known_error": "In our tests of r²SCAN on semiconductors and insulators without moments, the bulk modulus was typically 6% from the measured one (167 crystals), and the shear modulus 4%, mostly too high (57)."}, "notes": ["The constants are the independent ones, in Voigt's notation, with x along a and y in the plane of a and b.", "The first three moduli are a polycrystal's, as Hill's means of Reuss's and Voigt's bounds, and they give the sound speeds and the Debye temperature. The hydrostatic bulk modulus is a single crystal's, in the limit of zero pressure. The minimum conductivity is Cahill's estimate of what vibrations alone would carry in the same solid fully disordered, at high temperature, and isn't the crystal's.", "An elastically stable crystal can still have unstable vibrations.", "The remaining notes are on the crystal's structure and ground state.", "The gap of an oxide of Zn, Cd, In or tetravalent Sn in r²SCAN is often half the real one."], "caution": "The crystal's structure or ground state is in some doubt; see the notes after the results.", "structure": {"cell": {"a": 11.621, "b": 4.124, "c": 6.694, "beta": 123.84}, "sites": [["Sr", "4i", 0.3756, 0, 0.7252], ["In", "4i", 0.1117, 0, 0.8079], ["O", "2a", 0, 0, 0], ["O", "4i", 0.122, 0, 0.4998], ["O", "4i", 0.3497, 0, 0.0836]], "relaxed_in": "r²SCAN", "starting_structure": "a calculated one from the Alexandria database"}, "values": {"bulk_modulus_GPa": 126, "shear_modulus_GPa": 51.1, "young_modulus_GPa": 135, "poisson_ratio": 0.32, "elastically_stable": true, "elastic_constants_GPa": {"C11": 195, "C12": 116, "C13": 54.2, "C22": 199, "C23": 104, "C33": 205, "C44": 58.4, "C55": 37.1, "C66": 77.5, "C15": 16.8, "C25": -9.3, "C35": -3.3, "C46": 11.8}, "density_g_per_cm3": 6.04, "hydrostatic_bulk_modulus_GPa": 124, "bulk_modulus_bounds_GPa": [124, 128], "shear_modulus_bounds_GPa": [46.1, 56.2], "universal_anisotropy_index": 1.1, "bulk_over_shear_modulus": 2.46, "young_moduli_along_x_y_z_GPa": [113, 94.3, 149], "linear_compressibilities_along_x_y_z_per_TPa": [3.63, 1.09, 3.35], "longitudinal_sound_speed_km_per_s": 5.66, "transverse_sound_speed_km_per_s": 2.91, "mean_sound_speed_km_per_s": 3.26, "debye_temperature_K": 395, "minimum_lattice_thermal_conductivity_W_per_m_K": 1.1}, "ground_state": {"method": "r²SCAN", "program": "dft", "energy_above_hull_meV_per_atom": 87, "magnetic_order": "none"}, "notes_on_the_results": {"notes": ["The remaining notes are on the crystal's structure and ground state.", "Another structure of this formula, a measured one (COD 2002271) in space group Ima2, lies 41 meV per atom below the crystal."]}, "run_times": {"this_property": ["r²SCAN relaxation in a fixed cell for the elastic constants, 8 runs (9 atoms, 135 k-points): from 9 s to 15 s (both of those: 4 steps) on 16 vCPUs (AMD EPYC), summing to 90 s."]}}